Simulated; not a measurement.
{"formula": "Gd2TiO5", "space_group": "Pnma", "property": "magnetic ground state among collinear orders", "method": {"name": "r²SCAN", "program": "dft", "known_error": "On compounds whose moments are Gd's in our tests, it told rightly whether a magnet has a net moment or is an antiferromagnet in 74 of 88, and gave a net moment to 14 of the 68 antiferromagnets."}, "notes": ["The moments are spins alone, and a site's is that within a sphere whose radius is about 0.4 of its atom's shortest bond.", "A label such as Gd1 counts that element's sites, in the structure's order.", "In a wide-gap oxide of Ti, V, Nb, Ta, Mo or W, the gap in r²SCAN is typically 0 to 15% below the measured edge of absorption, by our tests."], "caution": "Some of these results are doubtful; see the notes after them.", "values": {"magnetic_order": "antiferromagnetic", "kind_of_order_is_decided_in_this_method": false, "net_moment_μB_per_formula_unit": 0.0, "site_moments_μB": {"Gd1": [6.86, -6.86], "Gd2": [6.87, -6.87]}, "list_of_orders": [{"order": "spins opposed in half of the Gd2–Gd2 pairs at 3.66 Å, all of the Gd1–Gd2 pairs at 3.80 Å and all of the Gd2–Gd2 pairs at 6.84 Å", "energy_meV_per_magnetic_atom": -2.6}, {"order": "spins opposed in half of the Gd2–Gd2 pairs at 3.66 Å, all of the Gd1–Gd2 pairs at 3.80 Å and none of the Gd2–Gd2 pairs at 6.84 Å", "energy_meV_per_magnetic_atom": -2.6}, {"order": "the ground state's order (spins opposed in all of the Gd2–Gd2 pairs at 3.66 Å and all of the Gd1–Gd2 pairs at 3.80 Å)", "energy_meV_per_magnetic_atom": -2.6}, {"order": "parallel spins", "energy_meV_per_magnetic_atom": 0}]}, "structure": {"cell": {"a": 10.485, "b": 3.744, "c": 11.337}, "sites": [["Gd", "4c", 0.1118, 0.25, 0.2222], ["Gd", "4c", 0.1368, 0.25, 0.5562], ["Ti", "4c", 0.1769, 0.25, 0.8792], ["O", "4c", 0.0121, 0.25, 0.8448], ["O", "4c", 0.224, 0.25, 0.0405], ["O", "4c", 0.26, 0.25, 0.73], ["O", "4c", 0.2653, 0.25, 0.3819], ["O", "4c", 0.4932, 0.25, 0.1046]], "relaxed_in": "r²SCAN", "starting_structure": "a calculated one from the Materials Project"}, "ground_state": {"method": "r²SCAN", "program": "dft", "energy_above_hull_meV_per_atom": 0}, "notes_on_the_results": {"notes": ["By their coarse meshes of k-points, the list's energies can be several meV off.", "Learned potentials relaxed some other structures of this formula and put them higher, and DFT didn't calculate them, so one may still be lower.", "The magnetic order is undecided, since the lowest states are too close to rank with confidence. One of them has a net moment of 3.5 μB per formula unit, and the values are for another. Spins are opposed in all of the Gd2–Gd2 pairs at 3.66 Å and in all of the Gd1–Gd2 pairs at 3.74 Å.", "This is the lowest state found from 53 collinear starts. The list's distances and energies, per Gd, are from rougher runs with fewer k-points, on the structure relaxed from parallel spins. With the full k-points, and relaxed only where that promised a gain, this state lies 2.5 meV per Gd below parallel spins. The order that is lowest in the list has no final run to set against this one, so the pattern of the opposed spins is in doubt. The gap depends on the order: in r²SCAN and on the same k-points, another state, with a net moment of 3.5 μB per formula unit, has a gap that is 0.05 eV narrower. The list leaves out further states, from −2.5 up."]}}